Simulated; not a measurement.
{"material": "I4₁/amd Sn(100) on P4₂/mnm RuO₂(100)", "family": "joints between two conductors", "design": {"substrate": "RuO2", "film": "Sn", "fit": 1}, "method": "One abrupt interface between two stoichiometric slabs in vacuum, at 0 K, with the film strained to the substrate. Indices are on the axes of each space group's standard setting. Each crystal was relaxed beforehand in r²SCAN+rVV10 in VASP. The learned potential PET-MAD ranked its faces and endings, and with D3 chose the arrangement, and but for magnetic metals and some other magnets set the film's thinning and inner displacements and each slab's far face, which DFT holds as they are. r²SCAN+rVV10 in our DFT code (PAW, 480 eV, dipole correction) relaxed up to 6 Å on each side of the interface, and the same atoms of each slab alone, for up to three pairs of endings. The values are those of the pair with the highest work of separation less the cost of its two cuts, which is the potential's less what the bare slabs gain in DFT.", "check_against_measurements": {"summary": "The works were compared with published values for 30 pairs. The 6 pairs of solid elements, whose values rest on estimated surface energies, were 0.27 J/m² off (root mean square), but the 24 of a metal on a carbide, nitride or boride, mostly measured as liquid drops and then raised by 28% (the median by which the solid metals' calculated surface energies exceed their liquids' measured surface tensions), were 1.3 J/m² too high on average, and their differences hardly beat predicting none (1.15 against 1.26 J/m²). The work functions of 41 faces, nearly all of elements, were 0.31 eV off, and 0.11 eV too low on average. Works between other compounds, and the distance, are unchecked. About a fifth of the library was added after this comparison: most of its magnets, ordered alloys and semimetals, every crystal of over 24 atoms, and those with Pr, Nd or a noble gas.", "properties": {"work of separation": {"bar": "missed, with an error in a change of 1.18 J/m², against a bar of 0.45 and 1.44 for predicting no change", "least_change_taken_as_resolved": "1.45 J/m²"}, "contact potential": {"bar": "missed, with an error in a change of 0.41 eV, against a bar of 0.30 and 0.82 for predicting no change", "least_change_taken_as_resolved": "0.45 eV"}}}, "warnings": ["Nothing tests how far the two crystals would react in time, or whether this interface could be grown. Other faces, endings or oxygen contents can give very different values."], "caution": "Some of these results are doubtful; see the notes after them.", "substrate": {"formula": "RuO2", "space_group": "P4_2/mnm", "lattice_lengths_A": [4.469, 4.469, 3.11], "face": "(100)", "cells_in_the_ending": 1, "outer_planes_before_relaxing": "O, Ru at 0.9 Å, O at 1.7 Å, O at 2.2 Å", "on_the_relaxed_bare_face": "each element's outermost atom lies at a depth of 0.0 Å for O and 0.9 Å for Ru", "bare_work_function_eV": 5.76}, "film": {"formula": "Sn", "space_group": "I4_1/amd", "lattice_lengths_A": [5.836, 5.836, 3.185], "face": "(100)", "cells_in_the_ending": 1, "outer_planes_before_relaxing": "Sn₂, Sn₂ at 2.9 Å", "note": "The lattice lengths are the unstrained crystal's, and the bare levels the strained film's.", "bare_work_function_eV": 4.08}, "fit": "3 cells of Sn(100) on 4 of RuO₂(100), with [001] along [001], in 55.6 Å² and 96 atoms; the film is strained by +2.1% and −2.4% in the plane and +0.0% along its normal", "values": {"work_of_separation_J_per_m2": 1.29, "shortest_distance_across_A": 2.09, "contact_potential_eV": -1.68}, "standard_errors": {}, "definitions": {"work_of_separation_J_per_m2": "The energy to part the interface into two relaxed slabs, with the film still strained.", "shortest_distance_across_A": "The shortest distance between an atom of the substrate and one of the film.", "contact_potential_eV": "The film's work function less the substrate's, on the bare faces that join."}, "search": ["the learned potential PET-MAD, with D3's dispersion, relaxed 32 placings, and has a work of separation of 1.27 J/m² for this one", "RuO₂ ends, before relaxing and in one cell of its face, in O, Ru at 0.9 Å, O at 1.7 Å, O at 2.2 Å", "Sn ends, before relaxing and in one cell of its face, in Sn₂, Sn₂ at 2.9 Å"], "other_endings": [], "bonding": "shortest distance across 2.09 Å (Sn–O, the film's atom first); contacts within 1.17 times their covalent radii and 0.7 Å of both atoms' shortest: Sn–O 9.0 per nm² at 2.09–2.11 Å, Sn–Ru 5.4 per nm² at 2.74–2.79 Å", "structure": {"cell_A": [[3.11, 0.0, 0.0], [0.0, 17.874, 0.0], [0.0, 0.0, 38.4]], "symbols": "O Ru O O Ru O O Ru O O Ru O O Ru O O Ru O O Ru O O Ru O O Ru O O Ru O O Ru O O Ru O O Ru O O Ru O O Ru O O Ru O O Ru O O Ru O O Ru O O Ru O O Ru O O Ru O O Ru O O Ru O Sn Sn Sn Sn Sn Sn Sn Sn Sn Sn Sn Sn Sn Sn Sn Sn Sn Sn Sn Sn Sn Sn Sn Sn", "substrate_atoms": 72, "positions_from_the_learned_potential_A": [[3.11, 1.59, 7.45], [1.55, 2.16, 8.38], [0.0, 3.13, 9.22], [1.56, 0.87, 9.75], [0.0, 0.01, 10.62], [1.56, 3.6, 11.49], [0.0, 1.37, 12.0], [1.56, 2.23, 12.86], [0.0, 3.1, 13.73], [1.56, 0.87, 14.23], [3.11, 0.03, 15.08], [1.55, 3.59, 16.0], [3.11, 1.34, 16.51], [1.55, 2.2, 17.41], [3.11, 3.05, 18.26], [1.54, 0.85, 18.87], [3.1, 17.76, 19.61], [1.55, 3.76, 20.55], [3.11, 6.06, 7.45], [1.55, 6.63, 8.38], [0.0, 7.6, 9.22], [1.56, 5.34, 9.75], [0.0, 4.47, 10.62], [1.56, 8.07, 11.49], [0.0, 5.84, 12.0], [1.56, 6.7, 12.86], [0.0, 7.57, 13.73], [1.56, 5.34, 14.23], [3.11, 4.46, 15.12], [1.56, 8.09, 15.96], [0.0, 5.86, 16.48], [1.56, 6.75, 17.35], [0.0, 7.61, 18.22], [1.56, 5.36, 18.69], [3.11, 4.53, 19.54], [1.57, 7.83, 20.67], [3.11, 10.53, 7.45], [1.55, 11.09, 8.38], [0.0, 12.07, 9.22], [1.56, 9.81, 9.75], [0.0, 8.94, 10.62], [1.56, 12.54, 11.49], [0.0, 10.31, 12.0], [1.56, 11.17, 12.86], [0.0, 12.04, 13.73], [1.56, 9.81, 14.23], [0.0, 8.94, 15.09], [1.56, 12.53, 15.97], [0.01, 10.28, 16.5], [1.56, 11.16, 17.37], [0.01, 12.02, 18.23], [1.57, 9.87, 18.86], [0.01, 8.99, 19.65], [1.57, 12.89, 20.48], [3.11, 14.99, 7.45], [1.55, 15.56, 8.38], [0.0, 16.54, 9.22], [1.56, 14.28, 9.75], [0.0, 13.41, 10.62], [1.56, 17.01, 11.49], [0.0, 14.78, 12.0], [1.56, 15.64, 12.86], [0.0, 16.51, 13.73], [1.56, 14.28, 14.23], [3.11, 13.4, 15.09], [1.55, 17.05, 15.91], [0.0, 14.81, 16.4], [1.56, 15.7, 17.25], [0.0, 16.55, 18.1], [1.56, 14.3, 18.56], [0.01, 13.47, 19.39], [1.54, 16.66, 20.37], [0.04, 6.91, 30.95], [0.14, 9.89, 30.94], [1.5, 9.88, 28.18], [1.82, 6.91, 28.18], [0.07, 6.9, 24.29], [0.1, 9.81, 25.02], [0.05, 10.19, 22.06], [0.02, 6.52, 21.33], [0.04, 0.95, 30.95], [0.14, 3.94, 30.94], [1.5, 3.92, 28.18], [1.82, 0.95, 28.18], [0.02, 0.98, 25.12], [0.11, 4.07, 25.4], [1.56, 3.46, 22.59], [3.07, 0.9, 22.12], [0.04, 12.87, 30.95], [0.14, 15.85, 30.94], [1.5, 15.84, 28.18], [1.82, 12.86, 28.18], [0.09, 12.87, 25.42], [0.28, 15.87, 25.34], [1.58, 15.9, 22.3], [1.6, 12.82, 22.57]], "relaxed_positions_A": [[3.11, 1.59, 7.45], [1.55, 2.16, 8.38], [0.0, 3.13, 9.22], [1.56, 0.87, 9.75], [0.0, 0.01, 10.62], [1.56, 3.6, 11.49], [0.0, 1.37, 12.0], [1.56, 2.23, 12.86], [0.0, 3.1, 13.73], [1.56, 0.87, 14.23], [3.11, 0.02, 15.07], [1.55, 3.58, 15.99], [3.1, 1.32, 16.5], [1.55, 2.2, 17.38], [3.1, 3.05, 18.21], [1.54, 0.88, 18.85], [3.09, 17.78, 19.58], [1.54, 3.71, 20.5], [3.11, 6.06, 7.45], [1.55, 6.63, 8.38], [0.0, 7.6, 9.22], [1.56, 5.34, 9.75], [0.0, 4.47, 10.62], [1.56, 8.07, 11.49], [0.0, 5.84, 12.0], [1.56, 6.7, 12.86], [0.0, 7.57, 13.73], [1.56, 5.34, 14.23], [3.11, 4.46, 15.12], [1.56, 8.08, 15.97], [-0.0, 5.85, 16.47], [1.55, 6.74, 17.36], [0.0, 7.59, 18.23], [1.55, 5.36, 18.68], [3.1, 4.47, 19.53], [1.57, 7.8, 20.7], [3.11, 10.53, 7.45], [1.55, 11.09, 8.38], [0.0, 12.07, 9.22], [1.56, 9.81, 9.75], [0.0, 8.94, 10.62], [1.56, 12.54, 11.49], [0.0, 10.31, 12.0], [1.56, 11.17, 12.86], [0.0, 12.04, 13.73], [1.56, 9.81, 14.23], [0.0, 8.93, 15.09], [1.56, 12.52, 15.97], [0.0, 10.27, 16.5], [1.56, 11.16, 17.36], [0.01, 12.02, 18.2], [1.57, 9.87, 18.84], [0.01, 9.0, 19.62], [1.57, 12.81, 20.45], [3.11, 14.99, 7.45], [1.55, 15.56, 8.38], [0.0, 16.54, 9.22], [1.56, 14.28, 9.75], [0.0, 13.41, 10.62], [1.56, 17.01, 11.49], [0.0, 14.78, 12.0], [1.56, 15.64, 12.86], [0.0, 16.51, 13.73], [1.56, 14.28, 14.23], [3.11, 13.39, 15.09], [1.55, 17.03, 15.91], [-0.0, 14.81, 16.39], [1.55, 15.69, 17.26], [-0.0, 16.53, 18.1], [1.56, 14.3, 18.56], [0.01, 13.45, 19.4], [1.53, 16.68, 20.31], [0.1, 6.92, 30.92], [0.21, 9.9, 30.91], [1.57, 9.89, 28.15], [1.89, 6.91, 28.15], [0.06, 6.89, 24.36], [0.14, 9.85, 25.01], [0.08, 10.23, 22.07], [0.01, 6.52, 21.34], [0.1, 0.96, 30.92], [0.21, 3.94, 30.91], [1.57, 3.93, 28.15], [1.89, 0.95, 28.15], [-0.01, 1.03, 25.14], [0.2, 4.05, 25.41], [1.53, 3.45, 22.57], [3.03, 0.89, 22.19], [0.1, 12.88, 30.92], [0.21, 15.86, 30.91], [1.57, 15.84, 28.15], [1.89, 12.87, 28.15], [0.1, 12.87, 25.39], [0.31, 15.86, 25.3], [1.56, 15.87, 22.24], [1.64, 12.84, 22.56]], "largest_force_eV_per_A": 0.062}, "notes_on_the_results": {"warnings": ["The joined cell has rearranged, moving an atom of Sn in Sn by 1.9 Å, and another search could end elsewhere.", "In the joined cell, through much of the slab of Sn, some distances between neighbours have changed by about 0.4 Å beyond any strain, so it may no longer have the structure that is named."]}, "run_times": ["structure search with the learned potential PET-MAD and D3 (96 atoms): 157 s on 16 vCPUs (AMD EPYC).", "r²SCAN+rVV10 relaxation of a slab in our DFT code, 3 runs (24 to 96 atoms): 30 to 252 s each on 16 vCPUs (AMD EPYC, Intel Xeon).", "r²SCAN+rVV10 single point of a slab in our DFT code, 3 runs (24 to 96 atoms): 17 to 153 s each on 16 vCPUs (AMD EPYC)."]}